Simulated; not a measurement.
{"formula": "Cd2Co3O8", "space_group": "P-1", "property": "effective masses", "method": {"name": "r²SCAN+U without spin–orbit coupling or phonons, as the bare bands' conductivity masses, averaged over each edge's carriers at 300 K", "program": "The DFT code and BoltzTraP2 26.3.1"}, "notes": ["A carrier's mass is the harmonic mean over directions.", "The distance to the next band is the least at one k-point, among the states within 0.1 eV of the edge.", "A density-of-states mass is that of one band with both spins which would hold as many carriers.", "The moments are held in their order, which a real crystal may have lost at 300 K. Another order, even of nearly the same energy, can halve or double a heavy mass.", "These masses can depend strongly on the U, and with the same U two codes differed by a quarter in one of our tests. Real carriers in such a crystal may hop as small polarons, which are left out.", "Coordinates of k are in the reciprocal axes of the conventional cell.", "The remaining notes are on the crystal's structure and ground state.", "In our tests on oxides, the gap in r²SCAN with a U missed measured ones by 0.5 eV on average, and was about as often too wide as too narrow.", "r²SCAN+U can choose the wrong magnetic order, or give one to a crystal that really has none.", "With a U, an order of the d orbitals can distort a crystal far more than it really does."], "caution": "Some of these results are doubtful; see the notes after them.", "values": {"electron_mass_mₑ": 5.5, "electron_masses_by_direction_mₑ": {"at 2° from a": 2.9, "at 7° from the normal to the ac plane": 9.0, "at 19° from c": 11}, "electron_density_of_states_mass_mₑ": 6.4, "effective_density_of_conduction_states_at_300_K_per_cm3": 4e+20, "conduction_bottom_at": "near k = (0.44, −0.19, 0.16)", "distance_to_the_next_conduction_band_of_its_spin_eV": 0.19, "distance_to_the_conduction_bottom_of_the_other_spin_eV": 0.02, "hole_mass_mₑ": 3.0, "hole_masses_by_direction_mₑ": {"at 14° from the normal to the ac plane": 1.7, "at 21° from the normal to the ab plane": 2.9, "at 14° from a": 14}, "hole_density_of_states_mass_mₑ": 3.9, "effective_density_of_valence_states_at_300_K_per_cm3": 2e+20, "valence_top_at": "near k = (0.32, 0.07, 0.17)", "distance_to_the_next_valence_band_of_its_spin_eV": 0.26, "distance_to_the_valence_top_of_the_other_spin_eV": 0.08}, "structure": {"cell": {"a": 4.875, "b": 5.705, "c": 6.049, "alpha": 62.59, "beta": 72.63, "gamma": 89.78}, "sites": [["Cd", "2i", 0.17, 0.7166, 0.5563], ["Co", "1a", 0, 0, 0], ["Co", "2i", 0.4935, 0.2563, 0.9992], ["O", "2i", 0.1081, 0.6806, 0.1973], ["O", "2i", 0.1123, 0.1238, 0.201], ["O", "2i", 0.407, 0.0914, 0.8053], ["O", "2i", 0.4601, 0.5924, 0.7938]], "relaxed_in": "r²SCAN+U (U = 2.3 eV on Co)", "starting_structure": "a calculated one, made by putting other elements into a structure from the Materials Project or the Crystallography Open Database and relaxing it with the learned potential PET-OMat"}, "ground_state": {"method": "r²SCAN+U", "program": "dft", "energy_above_hull_meV_per_atom": 36, "magnetic_order": "ferrimagnetic", "kind_of_order_is_decided_in_this_method": false}, "notes_on_the_results": {"notes": ["The gap of these bands, 1.25 eV, is well under HSE06's, 2.33, but HSE06 can overstate the gaps of such compounds, so either may be the nearer.", "The remaining notes are on the crystal's structure and ground state.", "The crystal's relaxation began in space group C2/m with 13 atoms in the primitive cell, and didn't keep that symmetry.", "The magnetic order is undecided, since the lowest states are too close to rank with confidence."], "on_the_method": {"known_error": "We have no test on magnets or on bands as narrow as its electrons' and holes', whose masses depend strongly on the functional and the U, and whose real carriers often hop as small polarons."}}, "run_times": {"this_property": ["r²SCAN+U single point with band energies, 6 runs (13 atoms, 288 k-points, spin-polarised): from 27 s (bands at 2 k-points) to 94 s (bands at 204 k-points) on 16 vCPUs, summing to 5.6 min.", "BoltzTraP2, band interpolation and Boltzmann transport (13 atoms, 9 bands, 639 irreducible k-points): 19 s on 4 vCPUs (AMD EPYC).", "Together these used 91 vCPU-minutes."]}}